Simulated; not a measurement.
{"formula": "Rb3Mg2I2Br5", "space_group": "I4/mmm", "property": "spin–orbit splittings at the band edges", "method": {"name": "r²SCAN with spin–orbit coupling", "program": "dft", "known_error": "In our tests on 11 semiconductors with no atom heavier than tellurium, r²SCAN's split-off energies were typically 5% under the measured ones (in Carrier and Wei, arXiv:cond-mat/0403409), while its gaps are usually too narrow, and its spin splittings have had only one test against measurement (Sakano et al., arXiv:1205.3005)."}, "notes": ["The bands, and so the gap, were made self-consistent with spin–orbit coupling, with no atom moved.", "The crystal has an inversion, which with time reversal keeps every level twofold, so no band's spins are split.", "The remaining notes are on the crystal's structure and ground state.", "The gap of a halide in r²SCAN+rVV10 is typically 25 to 35% too narrow, by our tests.", "With spin–orbit coupling a gap in r²SCAN+rVV10 is usually too narrow, so it needn't be nearer the real one than the gap without."], "values": {"r²SCAN_gap_without_the_coupling_eV": 3.75, "r²SCAN_gap_with_the_coupling_eV": 3.55, "valence_top_at": "Γ", "conduction_bottom_at": "Γ", "valence_spin_splitting_meV": 0, "valence_spin_splitting_coefficient_α_eV_Å": 0, "conduction_spin_splitting_meV": 0, "conduction_spin_splitting_coefficient_α_eV_Å": 0}, "structure": {"cell": {"a": 5.31, "c": 28.452}, "sites": [["Rb", "2a", 0, 0, 0], ["Rb", "4e", 0, 0, 0.1756], ["Mg", "4e", 0, 0, 0.4055], ["I", "4e", 0, 0, 0.304], ["Br", "2b", 0, 0, 0.5], ["Br", "8g", 0, 0.5, 0.0909]], "relaxed_in": "r²SCAN+rVV10", "starting_structure": "a calculated one from the Alexandria database"}, "ground_state": {"method": "r²SCAN+rVV10", "program": "dft", "energy_above_hull_meV_per_atom": 7, "magnetic_order": "none"}, "notes_on_the_results": {"notes": ["Without the coupling, neither edge is a threefold level that lies clear of the other bands, so no split-off energy is given."]}, "run_times": {"this_property": ["r²SCAN single point, 2 runs (12 atoms): 7 s (25 k-points) and 11 s (100 k-points) on 4 vCPUs (Intel Xeon).", "r²SCAN single point with band energies, 2 runs (12 atoms, 25 k-points): 7 s (bands at 7 k-points) and 12 s (bands at 30 k-points) on 4 vCPUs (Intel Xeon).", "r²SCAN+SOC single point with band energies (12 atoms, 25 k-points, with a search for the band edges over many further k-points): 7 s on 16 vCPUs (AMD EPYC).", "Together these used 4.3 vCPU-minutes."]}}